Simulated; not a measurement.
{"property": "capture of carriers at a defect's level", "host": "monoclinic HfO₂", "formula": "HfO2", "space_group": "P2_1/c", "defect": "Ti on a site of Hf next to Y on a site of Hf", "symbol": "Ti_Hf–Y_Hf", "level": "(-2/-3)", "series": ["Capture at the levels of Ti_Hf–Y_Hf in monoclinic HfO₂", "Capture at the (-2/-3) level of Ti_Hf in monoclinic HfO₂, alone and with a neighbouring defect", "Capture at the (-2/-3) level of Y_Hf in monoclinic HfO₂, alone and with a neighbouring defect"], "method": "Every value is calculated by DFT, and not measured, in our plane-wave PAW DFT code. Each is under its method's name: the screened hybrid HSE06; DD-r²SCAN, which is r²SCAN with a share of 1/ε∞ = 0.22 of unscreened exact exchange; the middle-range hybrid HISS; or plain r²SCAN, whose gap is too narrow. The cell has 144 sites, on r²SCAN's lattice, with one mean-value k-point and smooth cutoffs centred on 510 eV (HSE06 and HISS) and 540 eV (DD-r²SCAN and r²SCAN). Each charge's start came from a search of many sites, shapes and spins in r²SCAN and HSE06, on an earlier build. HSE06 relaxed those starts. To find two states that a downhill path joins, one charge's structure is then given the other charge and relaxed. Each method relaxed both states at those spins, and followed each along the line through the minima, with closed shells kept unpolarised. Lower electronic states were searched for at both minima's structures, and not at the other points. The points take a looser SCF tolerance than the default, which moved a test's energy by under 0.2 meV. Where the carrier leaves its orbital on the defect, the difference of the two curves is extended as a straight line. Levels have Kumagai and Oba's correction (Phys. Rev. B 89, 195205), and count from that method's own band edges. The ions beyond the cell are added, as a second vibration that a point charge displaces, to the relaxation energies, Huang–Rhys factors, light, barriers and cross-sections. Cross-sections follow Alkauskas, Yan and Van de Walle (Phys. Rev. B 90, 075202), on each method's anharmonic curves. All take HSE06's electron–phonon coupling with the bands within 26 meV of the edge, uncorrected for the cell's charge, and a point charge's Sommerfeld factor at HSE06's harmonic mean mass. That analysis is by our own code. There is no spin–orbit coupling, dispersion term, vibrational entropy or narrowing of the gap by vibrations.", "lab_check": {"result": "This kind missed most of the marks that were set before it was compared with measurements. Only its levels passed. The figures are HSE06's, mostly for Si, Ge and GaN, and no gate oxide or silicon nitride was checked.", "levels": "Passed in HSE06 and DD-r²SCAN, and missed in the other two. 55 of 57 were found, and missed by 0.13 eV on average (10% of the gap), and by up to 0.67. DD-r²SCAN's missed by 0.13, HISS's by 0.18 and r²SCAN's by 0.28. Differences within a host missed by 0.14 eV, which is 90% of their mean size, though those over 0.2 eV had the right sign in 93% of pairs. The only three in oxides (Ga₂O₃ and ZnO) were all about 0.4 eV too shallow (34 to 71% of their depth). HSE06's gaps of GaN and AlN are 8% too narrow, and the other hybrids' 5 to 16% too wide. Oxides' gaps may be further off.", "relaxation_energies": "Missed. 20 were too large by 0.17 eV on average (53% of the measured mean), as an offset and not a factor, and the other hybrids' were larger still. In GaN about 0.07 eV of that comes from how the measured ones are defined. Changes within a host were good to 28%, and those over 0.1 eV had the right sign in 96% of pairs. Ten phonon energies were 37% too low, largely as they leave out the ions beyond the cell.", "light": "Missed. All 16 energies were too low, by 0.45 eV on average (17%; DD-r²SCAN's missed by 12% and HISS's by 11%) and by up to 1.3 in ZnO, though changes over 0.2 eV within a host all had the right sign. Ten widths in GaN were within 11% on average, but their order was unreliable.", "cross_sections": "Missed badly. 30 of 44 got a value. The 16 that release under three times their relaxation energy were off by a median factor of 10, and by up to 10⁵. The other 14 were off by a median factor of about 6,000, and by up to 10¹⁰ or more, nearly all too low, as were all 7 at attractive centres.", "barriers": "Missed. The cross-sections' own had a value for only 11, which missed by 0.02 eV on average, or as much as their size. Of the 16 classical barriers on the curves, 8 were under 0.1 eV, and the rest were 0.12 to 2.3 eV. So a high barrier or a small cross-section here doesn't show that the real capture is slow."}, "known_error": "A random sample, of 69 levels of 25 defects, was repeated in HSE06 in a cell about twice as large, at one k-point. In gaps over 2 eV the levels moved by 0.3% of the gap on average, the relaxation energies by 1.5% of their mean and the barriers by 5% of theirs. In narrower gaps those were 1.3%, 7% and 27%, the last mostly in a few cases. Cross-sections typically moved under twofold, but at worst by over 10⁵ (in Ge). By the later, fuller set of those repeats, about one in nine distances between the minima, and one in seven Huang–Rhys factors, moved by 10% or more. Searching 26 crossings in all coordinates changed their barriers by about 20% of their mean, and lowered 5 by over 0.1 eV. In a small cell, VASP's HSE06 repeated 172 sums of the two relaxation energies to 0.3% of their mean in the wider gaps, and to 0.5% in the narrower. In one more it ended in another electronic state, and was 55% higher. A barrier that rests on an extended curve is rough. Searching 61 defects again, with three times the random moves, found a lower state at 7 of their 183 stable charges (4%).", "definitions": "Q is the mass-weighted distance along the straight line from the higher charge's minimum (x = 0) to the lower's (x = 1). A charge's relaxation energy is its energy at the other's structure above its own minimum. Its phonon energy is from the cell's curvature along Q about that minimum, and its Huang–Rhys factor counts the phonons in its relaxation. A barrier on the curves is the least classical energy at which the two states meet, with the carrier at its band's edge. Tunnelling or a crossing off the line can make a real activation energy far lower, and a repulsive centre's field adds to it. Marcus's is (released − λ)²/4λ, for the mean relaxation energy λ, where the two are within twofold. A capture is inverted if it releases more than the final charge's relaxation energy. Light's energies are vertical ones, between the level and that band's edge. They're given where they lie in the gap and both charges keep the carrier on the defect, and don't show that it glows. A width is at half height, for a Gaussian. It takes one vibration along the line for all those in the cell, and so is narrower than they would give wherever soft and stiff ones both take part. A cross-section is for direct capture by many phonons alone, into one final structure, and is the coefficient over √(3kT/m), with the density-of-states mass. It leaves out capture through excited or hydrogen-like states, other vibrations, Auger capture and light, so a real one can be far larger. The carrier is taken to be in its band, though many oxides trap holes by themselves. A host's atom between the sites, with an empty site beside it, has sometimes just swung aside by about 1 Å, with its bonds whole. A small v is a vacancy.", "notes_with_values_in_HSE06_unless_they_name_another_method": ["In this host HSE06 traps a hole with no defect, about 0.11 eV from its band's edge. So a defect binds one only by as much as its level is deeper than that.", "Some of these results are doubtful; see the notes after them."], "band_gap_eV": {"HSE06": 5.72, "DD-r²SCAN": 6.58, "HISS": 6.58, "r²SCAN": 4.59}, "level_above_valence_band_eV": {"HSE06": 5.5, "DD-r²SCAN": 5.85, "HISS": 6.07, "r²SCAN": 4.61}, "distance_between_the_minima_u½Å": {"HSE06": 1.37, "DD-r²SCAN": 1.39, "HISS": 1.4, "r²SCAN": 1.22}, "longest_move_of_an_atom_Å": {"HSE06": 0.11, "DD-r²SCAN": 0.11, "HISS": 0.11, "r²SCAN": 0.09}, "part_of_each_relaxation_energy_from_ions_beyond_the_cell_eV": 0.28, "states": [{"charge": -2, "net_spin_μB": 1, "structure_in_HSE06": "One Y lies on a 7-fold site of Hf, with 7 O at 2.16 to 2.34 Å. One Ti lies on a 7-fold site of Hf, with 7 O at 2.04 to 2.28 Å. Those two atoms are 3.96 Å apart.", "relaxation_energy_eV": {"HSE06": 0.91, "DD-r²SCAN": 0.97, "HISS": 1.04, "r²SCAN": 0.73}, "phonon_energy_meV": {"HSE06": 54, "DD-r²SCAN": 56, "HISS": 58, "r²SCAN": 51}, "Huang_Rhys_factor": {"HSE06": 15.0, "DD-r²SCAN": 16.0, "HISS": 16.0, "r²SCAN": 12.0}}, {"charge": -3, "net_spin_μB": 2, "structure_in_HSE06": "One Y lies on a 7-fold site of Hf, with 7 O at 2.16 to 2.35 Å. One Ti lies on a 7-fold site of Hf, with 7 O at 2.14 to 2.31 Å. Those two atoms are 3.97 Å apart.", "relaxation_is_a_rough_one_from_an_extended_curve_in": "r²SCAN", "relaxation_energy_eV": {"HSE06": 0.81, "DD-r²SCAN": 0.89, "HISS": 0.98, "r²SCAN": 0.59}, "phonon_energy_meV": {"HSE06": 50, "DD-r²SCAN": 52, "HISS": 54, "r²SCAN": 44}, "Huang_Rhys_factor": {"HSE06": 14.0, "DD-r²SCAN": 15.0, "HISS": 16.0, "r²SCAN": 10.0}}], "electron_capture": {"reaction": "Ti_Hf–Y_Hf(-2) + e⁻ → Ti_Hf–Y_Hf(-3)", "centre": "repulsive", "energy_released_eV": {"HSE06": 0.22, "DD-r²SCAN": 0.73, "HISS": 0.51, "r²SCAN": -0.03}, "barrier_on_the_curves_eV": {"DD-r²SCAN": 0.01, "HISS": 0.06}, "Marcus's_barrier_eV": {"HSE06": 0.12, "DD-r²SCAN": 0.01, "HISS": 0.06, "r²SCAN": 0.18}, "absorbed_light_that_frees_the_carrier_eV": {"HSE06": 1.14, "DD-r²SCAN": 1.7, "HISS": 1.55, "r²SCAN": 0.7}, "direct_multiphonon_cross_section_at_300_K_cm²": {"HSE06": 3.8e-20, "DD-r²SCAN": 2e-18, "HISS": 3.3e-19, "r²SCAN": 2.5e-21}, "its_range_among_the_hybrids_in_decades": 1.7, "in_HSE06": {"coupling_eV_per_u½Å": 0.056, "coupling_taken_at": "Ti_Hf–Y_Hf(-3)", "Sommerfeld_factor_at_300_K": 0.00016, "coefficient_at_300_K_cm³_per_s": 3.5e-13, "cross_section_cm²": {"150 K": 1.1e-21, "450 K": 2.7e-19}, "its_activation_energy_near_300_K_eV": 0.13}}, "hole_capture": {"reaction": "Ti_Hf–Y_Hf(-3) + h⁺ → Ti_Hf–Y_Hf(-2)", "centre": "attractive", "energy_released_eV": {"HSE06": 5.5, "DD-r²SCAN": 5.85, "HISS": 6.07, "r²SCAN": 4.61}, "barrier_rests_on_an_extended_curve_in": "HSE06, DD-r²SCAN, HISS and r²SCAN", "barrier_on_the_curves_eV": {"HSE06": "over 2.5", "DD-r²SCAN": "over 2.5", "HISS": "over 2.5", "r²SCAN": "over 2.5"}, "Marcus's_barrier_eV": {"HSE06": "over 2.5", "DD-r²SCAN": "over 2.5", "HISS": "over 2.5", "r²SCAN": "over 2.5"}, "emitted_light_eV": {"HSE06": 4.58, "DD-r²SCAN": 4.88, "HISS": 5.03, "r²SCAN": 3.89}, "its_width_at_0_K_eV": {"HSE06": 0.56, "DD-r²SCAN": 0.58, "HISS": 0.6, "r²SCAN": 0.52}, "doubts_on_the_cross_section": "In HSE06 the capture releases over three times its relaxation energy, where one vibration gives far too little, and other routes usually take over. An attractive centre often captures much faster through its hydrogen-like states.", "direct_multiphonon_cross_section_at_300_K_cm²": {"HSE06": "under 1e-24", "DD-r²SCAN": "under 1e-24", "HISS": "under 1e-24", "r²SCAN": "under 1e-24"}, "in_HSE06": {"coupling_eV_per_u½Å": 0.014, "coupling_taken_at": "Ti_Hf–Y_Hf(-2)", "Sommerfeld_factor_at_300_K": 45.0}}, "agreement_between_methods": {"the_level_lies": {"in the gap's upper half": "HSE06, DD-r²SCAN and HISS", "outside the gap": "r²SCAN"}, "the_lower_barrier_on_the_curves_is": {"the electron's": "HSE06, DD-r²SCAN, HISS and r²SCAN"}, "the_electron's_capture_is": {"not inverted": "HSE06, DD-r²SCAN, HISS and r²SCAN"}, "the_hole's_capture_is": {"inverted": "HSE06, DD-r²SCAN, HISS and r²SCAN"}, "range_of_λ_among_the_hybrids_as_percent_of_its_mean": 16}, "atoms_in_HSE06": {"orbital_that_takes_the_carrier": "By Löwdin's projections at x = 0.5 and one k-point, which can make like atoms differ, it has 81% on Ti1 (mostly d), and 2% on the half of the atoms that is furthest from the defect.", "bonds_and_near_distances_that_change_most_Å_from_-2_to_-3": ["O3–Ti1 2.060 → 2.176", "O1–Ti1 2.038 → 2.139", "O2–Ti1 2.053 → 2.148", "O7–Ti1 2.197 → 2.267", "O8–Ti1 2.198 → 2.256", "O8–Hf1 2.195 → 2.138"], "columns": "atom | place at x = 0, in Å from the defect's middle | move to x = 1, in Å | moments at x = 0 and 1, in μB | Bader charges likewise", "nearest_atoms": ["Y1 | -0.22 1.50 1.27 | 0.00 0.01 0.00 | 0.00 0.01 | 2.25 2.25", "Ti1 | 0.22 -1.50 -1.27 | -0.06 0.00 -0.02 | 0.87 1.57 | 2.10 1.67", "O1 | 1.39 -2.97 -2.05 | 0.03 -0.07 -0.01 | 0.01 0.04 | -1.35 -1.35", "O2 | 1.92 -0.39 -1.02 | 0.04 0.01 0.01 | 0.02 0.02 | -1.34 -1.35", "O3 | 0.93 -2.13 0.55 | 0.03 -0.04 0.06 | 0.00 0.02 | -1.35 -1.36", "O4 | 1.62 0.42 1.64 | 0.00 0.00 0.00 | 0.00 0.00 | -1.37 -1.38", "O5 | 0.98 3.15 0.54 | 0.01 0.00 -0.01 | 0.00 0.00 | -1.37 -1.37", "O6 | -0.94 -0.01 -0.19 | -0.06 0.05 0.01 | 0.01 0.03 | -1.40 -1.41", "O7 | -1.40 -2.63 -0.31 | -0.09 -0.03 0.06 | 0.01 0.03 | -1.40 -1.42", "O8 | -0.42 -0.01 -2.76 | -0.04 0.06 -0.05 | 0.01 0.03 | -1.40 -1.41", "O9 | 0.56 2.21 3.29 | 0.00 0.00 0.00 | 0.00 0.00 | -1.37 -1.37", "O10 | -0.93 -2.53 -2.95 | -0.06 -0.04 -0.04 | 0.01 0.03 | -1.40 -1.42", "O11 | -1.86 2.71 2.34 | 0.00 0.00 0.00 | 0.00 0.00 | -1.42 -1.42", "O12 | -1.38 -0.09 2.53 | 0.00 0.00 0.01 | 0.00 0.00 | -1.41 -1.41", "Hf1 | 0.64 1.52 -3.92 | -0.01 0.00 0.00 | 0.00 0.01 | 2.76 2.76"]}, "curves_in_HSE06": {"columns": "x | Q in u½Å | the cell's energy in eV above its own minimum, of Ti_Hf–Y_Hf(-2) | of Ti_Hf–Y_Hf(-3). Brackets mark a point that the curve leaves out, as one charge's electrons are changing their state there or before it, and a dash one that wasn't obtained.", "points": ["-1.91 | -2.62 | 2.596 | –", "-1.41 | -1.94 | 1.407 | –", "-0.94 | -1.29 | 0.608 | –", "-0.46 | -0.64 | 0.146 | (0.842)", "0.00 | 0.00 | 0.000 | 0.529", "0.25 | 0.34 | 0.041 | 0.305", "0.50 | 0.69 | 0.161 | 0.138", "0.75 | 1.03 | 0.359 | 0.035", "1.00 | 1.37 | 0.631 | 0.000", "1.50 | 2.07 | 1.396 | 0.141", "2.04 | 2.80 | (2.497) | 0.598", "2.60 | 3.57 | – | 1.395", "3.19 | 4.38 | – | 2.593"]}, "host_crystal": {"primitive_cell_Å": ["5.1136 0.0000 -0.0068", "0.0000 5.1816 0.0000", "-0.8647 0.0000 5.2237"], "supercell_matrix": [[-1, 2, -1], [1, 2, 1], [2, -1, -1]], "nearest_image_Å": 12.4, "means_over_directions_in_r²SCAN": {"optical_permittivity": 4.55, "static_permittivity": 17.6, "mean_longitudinal_optical_phonon_meV": 83}, "masses_of_one_band_and_valley_in_HSE06": {"electron": {"density_of_states": 1.6, "harmonic_mean": 1.3}, "hole": {"density_of_states": 3.1, "harmonic_mean": 2.7}}}, "notes_on_the_results": {"notes_with_values_in_HSE06_unless_they_name_another_method": ["This Ti_Hf–Y_Hf(-2) lies 0.05 eV above the lowest that was found at that charge. The level between the two charges' lowest states is at 5.55 eV from the valence band's edge.", "In the search for starts this pair at -2 and -3 lay above its separated parts at every Fermi level, so there it isn't bound, and would last only while they can't move.", "In r²SCAN the level lies outside the gap, so one of the two charges would give up its carrier to a band."]}, "run_times": ["HSE06 relaxation and search for lower electronic states in our DFT code, 3 runs (144 atoms): 47 to 62 s each on one H100.", "HSE06 in our DFT code: both charges' relaxations, the points of both curves, and the searches for lower electronic states (144 atoms): 372 s on one H100.", "HSE06 relaxation of the perfect supercell, and band edges in the primitive cell, in our DFT code (144 atoms): 19 s on one H200.", "HSE06 electron–phonon couplings with the band edges in our DFT code (144 atoms): 251 s on one H100.", "DD-r²SCAN in our DFT code: both charges' relaxations, the points of both curves, and the searches for lower electronic states (144 atoms): 520 s on one H100.", "DD-r²SCAN relaxation of the perfect supercell, and band edges in the primitive cell, in our DFT code (144 atoms): 17 s on one H200.", "HISS in our DFT code: both charges' relaxations, the points of both curves, and the searches for lower electronic states (144 atoms): 519 s on one H100.", "HISS relaxation of the perfect supercell, and band edges in the primitive cell, in our DFT code (144 atoms): 49 s on one H200.", "r²SCAN in our DFT code: both charges' relaxations, the points of both curves, and the searches for lower electronic states (144 atoms): 2,016 s on 32 vCPUs (AMD EPYC 9755).", "r²SCAN relaxation of the perfect supercell, and band edges in the primitive cell, in our DFT code (144 atoms): 20 s on 32 vCPUs (AMD EPYC)."]}